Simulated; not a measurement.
{"formula": "Cd4ZnO5", "space_group": "R3m", "property": "electric field gradients and quadrupole couplings", "method": {"name": "r²SCAN", "program": "dft", "known_error": "In our tests on 74 crystals, 83 quadrupole couplings of various elements lay typically 10% from the measured ones, and within 25% four times in five, though small ones can be far off."}, "notes": ["The gradients are for atoms at rest. Vzz is the tensor's principal value of largest size. A coupling is the size of eQVzz/h, for the isotope's tabulated quadrupole moment Q (Stone, IAEA, INDC(NDS)-0833, 2021). A site's number counts its element's sites in the structure's order.", "The remaining notes are on the crystal's structure and ground state.", "The gap of an oxide of Zn, Cd, In or tetravalent Sn in r²SCAN is often half the real one."], "structure": {"cell": {"a": 3.489, "c": 43.648}, "sites": [["Cd", "3a", 0, 0, 0], ["Cd", "3a", 0, 0, 0.1951], ["Cd", "3a", 0, 0, 0.4025], ["Cd", "3a", 0, 0, 0.5975], ["Zn", "3a", 0, 0, 0.7985], ["O", "3a", 0, 0, 0.0499], ["O", "3a", 0, 0, 0.245], ["O", "3a", 0, 0, 0.4529], ["O", "3a", 0, 0, 0.6475], ["O", "3a", 0, 0, 0.8428]], "relaxed_in": "r²SCAN", "starting_structure": "a calculated one from the Alexandria database"}, "values": {"sites": {"Cd1": {"Vzz_1e21_V_per_m2": -1.66, "asymmetry": 0.0}, "Cd2": {"Vzz_1e21_V_per_m2": -1.3, "asymmetry": 0.0}, "Cd3": {"Vzz_1e21_V_per_m2": -1.89, "asymmetry": 0.0}, "Cd4": {"Vzz_1e21_V_per_m2": -1.71, "asymmetry": 0.0}, "Zn": {"Vzz_1e21_V_per_m2": -2.38, "asymmetry": 0.0, "Vzz_axis": "along c (towards a neighbouring O)", "isotope": "67Zn", "quadrupole_coupling_size_MHz": 7.02, "highest_NQR_line_MHz": 2.11}, "O1": {"Vzz_1e21_V_per_m2": 1.48, "asymmetry": 0.0, "isotope": "17O", "quadrupole_coupling_size_MHz": 0.919, "highest_NQR_line_MHz": 0.276}, "O2": {"Vzz_1e21_V_per_m2": 1.48, "asymmetry": 0.0, "isotope": "17O", "quadrupole_coupling_size_MHz": 0.915, "highest_NQR_line_MHz": 0.275}, "O3": {"Vzz_1e21_V_per_m2": -1.74, "asymmetry": 0.0, "isotope": "17O", "quadrupole_coupling_size_MHz": 1.08, "highest_NQR_line_MHz": 0.324}, "O4": {"Vzz_1e21_V_per_m2": 1.5, "asymmetry": 0.0, "isotope": "17O", "quadrupole_coupling_size_MHz": 0.926, "highest_NQR_line_MHz": 0.278}, "O5": {"Vzz_1e21_V_per_m2": 1.4, "asymmetry": 0.0, "isotope": "17O", "quadrupole_coupling_size_MHz": 0.869, "highest_NQR_line_MHz": 0.261}}}, "ground_state": {"method": "r²SCAN", "program": "dft", "energy_above_hull_meV_per_atom": 110, "magnetic_order": "none"}, "run_times": {"this_property": ["r²SCAN single point with electric field gradients (10 atoms, 242 k-points): 14 s on 4 vCPUs (AMD EPYC)."]}}